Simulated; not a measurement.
{"formula": "KSn2MoF8", "space_group": "P-1", "property": "relaxed structure and formation energy", "method": {"name": "r²SCAN+U (U = 2.7 eV on Mo)", "program": "dft", "known_error": "On oxides and halides with a U in our tests, it missed measured formation enthalpies by 0.03 eV per atom and volumes by 1% on average. Its competing phases and elements may have used any of our builds. Put on one zero, their energies agreed within 0.13 meV per atom in nine of ten, but about one magnetic run in fifty ended in another state."}, "notes": ["DFT took every step of the relaxation. No distortion of lower symmetry was looked for, except any that an order of spins or orbitals brings, so the crystal may be unstable against one.", "The values with spin–orbit coupling rest on a further run, with no atom moved and the spins started along c. All the others leave it out.", "The hull is built from a list of measured and predicted phases of these elements, in the same method. Most of those were relaxed by a learned potential and then loosely by DFT, which in a few left the potential's cell as it was.", "The energies of the metals with a U, and of O₂, F₂ and Cl₂, each have a shift that is fitted to measured formation enthalpies.", "In our tests on fluorides of Cr and Co, the method favoured the metal's higher valence by about 0.2 eV per metal atom, which bears on the energy above the hull.", "A label such as F1 counts that element's sites, in the structure's order.", "The formation energy is relative to bcc K, grey Sn, Mo's fitted energy and F₂'s fitted energy.", "Our list of phases has no other structure of this formula, so none was compared.", "The gap in r²SCAN+U may be too narrow, but a U on Mo or W can also open a gap in a crystal that is really a metal.", "r²SCAN+U can choose the wrong magnetic order, or give one to a crystal that really has none."], "caution": "Some of these results are doubtful; see the notes after them.", "values": {"formation_energy_eV_per_atom": -2.65, "energy_above_hull_meV_per_atom": 30, "band_gap_eV": 3.26, "gap_is_direct": false, "least_direct_gap_eV": 3.6, "density_g_per_cm3": 4.4, "volume_Å3_per_atom": 16.51, "magnetic_order": "ferromagnetic", "kind_of_order_is_decided_in_this_method": false, "net_moment_μB_per_formula_unit": 3.0, "formation_energy_with_spin_orbit_eV_per_atom": -2.644, "band_gap_with_spin_orbit_eV": 3.23, "dimensions_of_bonding": 3, "is_polar": false, "nearest_neighbours_Å": {"Mo–F": 2.06, "Sn–F": 2.06, "K–F": 2.66}, "neighbours": {"K": "10 F at 2.66 to 3.28 Å", "Sn": "5 F at 2.06 to 2.55 Å", "Mo": "6 F (2 at 2.06, 2 at 2.07 and 2 at 2.09 Å) [MoF₆ octahedron, angles 82 to 98°]", "F1 and F2": "1 Mo at 2.06 to 2.09 Å, 1 Sn at 2.23 to 2.46 Å (Mo–F–Sn 125 to 131°) and 1 K at 2.66 to 2.78 Å", "F3": "1 Mo at 2.07 Å, 1 Sn at 2.17 Å (Mo–F–Sn 151°) and 1 K at 3.10 Å", "F4": "2 Sn at 2.06 and 2.55 Å and 2 K at 2.67 and 3.28 Å"}, "shortest_distances_of_other_pairs_Å": {"Sn–Sn": 3.42, "K–Mo": 3.64, "K–Sn": 3.82, "Sn–Mo": 3.94}, "lowest_mixture_of_other_formulas": [{"formula": "KSn2F5", "space_group": "P1", "share_of_atoms": 0.667, "formation_energy_eV_per_atom": -2.623, "structure_is_from": "the Materials Project"}, {"formula": "MoF3", "space_group": "R-3c", "share_of_atoms": 0.333, "formation_energy_eV_per_atom": -2.795, "structure_is_from": "the Materials Project"}], "energy_above_that_mixture_meV_per_atom": 30}, "structure": {"cell": {"a": 4.985, "b": 5.5, "c": 7.27, "alpha": 93.82, "beta": 86.62, "gamma": 86.28}, "sites": [["K", "1a", 0, 0, 0], ["Sn", "2i", 0.5, 0.5283, 0.736], ["Mo", "1b", 0, 0, 0.5], ["F", "2i", 0.1533, 0.7521, 0.2821], ["F", "2i", 0.311, 0.9356, 0.6684], ["F", "2i", 0.159, 0.2781, 0.3583], ["F", "2i", 0.4039, 0.2934, 0.0209]], "relaxed_in": "r²SCAN+U (U = 2.7 eV on Mo)", "before_relaxation": {"source": "a calculated one from the Alexandria database", "space_group": "P-1", "cell": {"a": 4.917, "b": 5.596, "c": 7.852, "alpha": 87.03, "beta": 87.69, "gamma": 89.07}, "sites": [["K", "1a", 0, 0, 0], ["Sn", "2i", 0.4696, 0.4996, 0.7462], ["Mo", "1b", 0, 0, 0.5], ["F", "2i", 0.1848, 0.796, 0.3057], ["F", "2i", 0.2476, 0.8748, 0.7008], ["F", "2i", 0.2538, 0.2973, 0.4384], ["F", "2i", 0.2999, 0.3526, 0.0665]]}}, "notes_on_the_results": {"notes": ["The lowest orders that were compared lie within 1 meV per magnetic atom of each other, so in this method the crystal would order only below about 10 K, if at all, unless other pairs of spins couple more strongly.", "The crystal's relaxation moved far from the starting structure.", "Through its 5 F, Sn shares an edge with 1 Sn, and corners with 3 Mo. Through its 6 F, Mo shares corners with 6 Sn. That count leaves out K.", "The magnetic order is undecided, since the lowest states are too close to rank with confidence.", "The gap depends on the order: in r²SCAN+U and on the same k-points, another state, with opposed spins and no net moment, has a gap that is 0.10 eV wider.", "Occupations of the d shells' natural orbitals, out of 1 for each spin, with U = 2.7 eV on Mo: Mo, majority 0.99, 0.98 × 2, 0.24, 0.22 and minority 0.21, 0.19, 0.09, 0.08 × 2.", "The band gap runs from the top of the valence bands at the zone-boundary point k = (0.5, 0, 0) in the majority spin to the bottom of the conduction bands at Γ in the other. The least direct gap within one spin lies at a point near k = (0.3, −0.22, 0.02). Here k is in the reciprocal axes of the conventional cell."]}, "run_times": {"relaxation_and_ground_state": ["The learned potential PET-MAD, first guess at the structure, which DFT may not use (12 atoms): 14 s on 4 vCPUs (AMD EPYC).", "r²SCAN+U single point, 14 runs (12 atoms): from 10 s (36 k-points, light settings) to 21 s (48 k-points, spin-polarised) on 4 vCPUs (Intel Xeon), summing to 3.2 min.", "r²SCAN+U single point, 27 runs (spin-polarised): from 5 s (24 atoms, 18 k-points, light settings) to 48 s (24 atoms, 108 k-points) on 16 vCPUs, summing to 6.3 min.", "r²SCAN+U relaxation, 5 runs (12 atoms, spin-polarised): from 6 s (32 k-points, 2 steps) to 44 s (48 k-points, 20 steps) on 16 vCPUs, summing to 99 s.", "r²SCAN+U single point with band energies, 3 runs (12 atoms, 216 k-points, spin-polarised): from 17 s (bands at 44 k-points) to 35 s (bands at 186 k-points) on 16 vCPUs (Intel Xeon), summing to 83 s.", "r²SCAN+U single point with band energies (12 atoms, 32 k-points, bands at 18 k-points, spin-polarised): 19 s on 4 vCPUs (Intel Xeon).", "r²SCAN+U+SOC single point with band energies (12 atoms, 32 k-points, bands at 18 k-points): 12 s on 16 vCPUs (Intel Xeon).", "Together these used 2.8 vCPU-hours."]}}